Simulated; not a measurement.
{"formula": "C13H14F3NO3", "space_group": "P2_1", "property": "refractive index and optical absorption", "method": {"name": "r²SCAN+rVV10 by independent particles, moved to HSE06's gap, without excitons, local fields, phonons or spin–orbit coupling", "program": "dft", "known_error": "In our tests on three crystals of molecules or rare-gas atoms the refractive index was 6 to 9% too high, partly because their relaxed cells are denser than the measured ones."}, "notes": ["Local fields, which are strong in a molecule or a molecular ion, would lower the index most along its bonds, and can halve the birefringence, though they hardly changed a carbonate's.", "The onsets rest on HSE06's gap, which is too narrow in such crystals, and leave out excitons, which lower a real edge and so take back much of that error, or reverse it. In our two tests, that gap lay 0.3 and 0.4 eV above the measured edge of absorption.", "Coordinates of k are in the reciprocal axes of the conventional cell.", "The remaining notes are on the crystal's structure and ground state.", "In a crystal of molecules, the gap in r²SCAN+rVV10 was typically 35 to 45% narrower than by G₀W₀ in our tests."], "values": {"refractive_index_at_long_wavelengths": 1.63, "electronic_permittivity": 2.66, "refractive_index_at_589_nm": 1.66, "refractive_index_at_589_nm_by_polarisation": {"at 25° from a": 1.6, "along b": 1.67, "at 38° from c": 1.71}, "birefringence_at_long_wavelengths": 0.097, "birefringence_at_589_nm": 0.109, "abbe_number": 34, "onset_of_direct_absorption_at_1_per_μm_eV": 4.86, "onset_above_band_gap_eV": 0.02, "onset_of_direct_absorption_at_10_per_μm_eV": 5.09, "direct_absorption_at_589_nm_per_μm": 0, "efficiency_of_an_ideal_solar_cell_0.5_μm_thick_by_direct_absorption_percent": 0.0}, "structure": {"cell": {"a": 7.852, "b": 6.255, "c": 13.234, "beta": 102.84}, "sites": [["C", "2a", 0.0159, 0, 0.3495], ["C", "2a", 0.028, 0.838, 0.8992], ["C", "2a", 0.0804, 0.6915, 0.8208], ["C", "2a", 0.077, 0.1415, 0.2696], ["C", "2a", 0.157, 0.9657, 0.4455], ["C", "2a", 0.2016, 0.1292, 0.5184], ["C", "2a", 0.2279, 0.0422, 0.2315], ["C", "2a", 0.2476, 0.7725, 0.4633], ["C", "2a", 0.3156, 0.4337, 0.8582], ["C", "2a", 0.3317, 0.0995, 0.6075], ["C", "2a", 0.3776, 0.7416, 0.5524], ["C", "2a", 0.3883, 0.2327, 0.9207], ["C", "2a", 0.4192, 0.9048, 0.6251], ["H", "2a", 0.0263, 0.345, 0.6858], ["H", "2a", 0.0651, 0.6088, 0.0842], ["H", "2a", 0.0979, 0.5748, 0.6298], ["H", "2a", 0.1035, 0.4294, 0.9255], ["H", "2a", 0.1185, 0.2957, 0.3061], ["H", "2a", 0.133, 0.2808, 0.5051], ["H", "2a", 0.1795, 0.7736, 0.7887], ["H", "2a", 0.191, 0.889, 0.1934], ["H", "2a", 0.2155, 0.6446, 0.4067], ["H", "2a", 0.2754, 0.1451, 0.1772], ["H", "2a", 0.3381, 0.0118, 0.2959], ["H", "2a", 0.3651, 0.2288, 0.663], ["H", "2a", 0.4458, 0.5897, 0.5644], ["H", "2a", 0.4814, 0.3799, 0.3047], ["O", "2a", 0.0461, 0.7971, 0.9916], ["O", "2a", 0.0422, 0.5181, 0.1413], ["O", "2a", 0.3988, 0.5106, 0.7999], ["N", "2a", 0.1616, 0.5025, 0.8733], ["F", "2a", 0.3057, 0.1869, 0.9968], ["F", "2a", 0.3726, 0.0619, 0.8577], ["F", "2a", 0.4419, 0.7566, 0.0363]], "relaxed_in": "r²SCAN+rVV10", "starting_structure": "a measured one from the Crystallography Open Database"}, "ground_state": {"method": "r²SCAN+rVV10", "program": "dft", "energy_above_hull_meV_per_atom": 222, "magnetic_order": "none"}, "notes_on_the_results": {"notes": ["Every transition is moved up by 0.87 eV, which makes the least direct gap 4.84 eV, as in HSE06. That is also its band gap.", "The transition across r²SCAN+rVV10's least direct gap, at the zone-boundary point k = (0.5, 0, 0), is weak: its Kane energy 2|p|²/m is 0.03 eV, as a mean over polarisations. The first transition at that point whose mean Kane energy is 1 eV or more lies 0.73 eV higher.", "Some polarisation reaches 1 per μm at 4.84 eV, and at 5.11 eV all of them do, a spread of 0.27 eV. The first polarisation lies at 42° from c and the last at 21° from a, 83° apart.", "Up to 12 eV, the mean ε₂, smoothed by 0.1 eV, has peaks of 0.64 at 5.2 eV, 4.7 at 6.2 eV, 1.5 at 8.1 eV and 1.5 at 9.9 eV.", "The remaining notes are on the crystal's structure and ground state.", "Its volume ends 5% smaller than in the measured structure from which it began. The calculation leaves out thermal and zero-point expansion."]}, "run_times": {"this_property": ["HSE06 single point with band energies (68 atoms, 8 k-points, bands at 4 k-points): 24 s on 16 vCPUs (AMD EPYC).", "r²SCAN+rVV10 single point with independent-particle optics (68 atoms, 32 k-points, 16-point k-mesh for the optics, 268 bands, k·p interpolation between the k-points): 1.7 min on 16 vCPUs (Intel Xeon).", "r²SCAN+rVV10 single point with independent-particle optics (68 atoms, 32 k-points, 1 k-point for the optics, 101 empty bands): 32 s on 16 vCPUs (AMD EPYC).", "Together these used 42 vCPU-minutes."]}}